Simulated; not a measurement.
{"formula": "ZnRu2(NH3)6Br7", "space_group": "P2_1/m", "property": "Bader charges", "method": {"name": "r²SCAN+rVV10, with Bader's analysis of the density", "program": "our DFT code", "known_error": "In our tests on over 100 crystals, our DFT code's and VASP's mean charges of an element differed by 0.01 e in the median, and by about 0.3 e at most, in perchlorates, where our DFT code's match a calculation with all the electrons."}, "notes": ["Sites are numbered by element in the order of the structure's list, and are given only where an element's atoms differ by 0.05 e or more.", "A Bader charge is not an oxidation state: in a salt it's usually smaller, and in an alloy it also counts how the atoms share the space.", "Our own script averages the atoms' charges, and gives any maximum of the density on a bond between two like atoms of a non-metal or metalloid to those atoms.", "The remaining notes are on the crystal's structure and ground state.", "Without a U, the gap in r²SCAN+rVV10 of a compound with moments on an open d shell can be several times too narrow.", "r²SCAN+rVV10 can choose the wrong magnetic order, or give one to a crystal that really has none."], "caution": "The crystal's structure or ground state is in some doubt; see the notes after the results.", "values": {"mean_charges_e": {"Zn": 1.02, "Ru": 1.01, "N": -1.11, "H": 0.43, "Br": -0.58}, "charges_of_unlike_sites_e": {"Br1": -0.65, "Br2": -0.65, "Br3": -0.5, "Br4": -0.49, "Br5": -0.64}, "mean_basin_volumes_Å3": {"Zn": 13.6, "Ru": 14.0, "N": 14.2, "H": 3.7, "Br": 36.8}}, "structure": {"cell": {"a": 8.979, "b": 10.153, "c": 10.067, "beta": 95.64}, "sites": [["Zn", "2e", 0.2464, 0.25, 0.0115], ["Ru", "2e", 0.6987, 0.25, 0.6444], ["Ru", "2e", 0.8487, 0.25, 0.4056], ["N", "2e", 0.4644, 0.25, 0.6309], ["N", "2e", 0.7175, 0.25, 0.222], ["N", "4f", 0.0123, 0.6044, 0.6647], ["N", "4f", 0.2962, 0.6053, 0.2064], ["H", "2e", 0.4184, 0.25, 0.7199], ["H", "2e", 0.607, 0.25, 0.2386], ["H", "4f", -0.0212, 0.6319, 0.7548], ["H", "4f", 0.0657, 0.516, 0.6794], ["H", "4f", 0.0821, 0.0874, 0.398], ["H", "4f", 0.2023, 0.6128, 0.1407], ["H", "4f", 0.2988, 0.5121, 0.2449], ["H", "4f", 0.266, 0.6687, 0.8343], ["H", "4f", 0.3857, 0.6086, 0.1507], ["H", "4f", 0.423, 0.1693, 0.5797], ["Br", "2e", 0.3317, 0.25, 0.2492], ["Br", "2e", 0.9781, 0.25, 0.0153], ["Br", "2e", 0.9874, 0.25, 0.6406], ["Br", "4f", 0.3156, 0.5637, 0.526], ["Br", "4f", 0.3259, 0.0635, 0.8925]], "relaxed_in": "r²SCAN+rVV10", "starting_structure": "a calculated one from the Materials Project"}, "ground_state": {"method": "r²SCAN+rVV10", "program": "our DFT code", "energy_above_hull_meV_per_atom": 28, "magnetic_order": "ferromagnetic", "kind_of_order_is_decided_in_this_method": false}, "notes_on_the_results": {"notes": ["The remaining notes are on the crystal's structure and ground state.", "The magnetic order is undecided, since the lowest states are too close to rank with confidence.", "The ground state leaves out spin–orbit coupling, which is strong on Ru, and can change or remove the moments, and with them the order and any gap."]}, "run_times": {"this_property": ["Our DFT code, r²SCAN+rVV10 single point with Bader charges (68 atoms, 54 k-points, spin-polarised): 2.9 min on 16 vCPUs (Intel Xeon)."]}}